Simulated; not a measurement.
{"formula": "Sr6YSc(BO3)6", "space_group": "R-3", "property": "refractive index and optical absorption", "method": {"name": "r²SCAN by independent particles, moved to HSE06's gap, without excitons, local fields, phonons or spin–orbit coupling", "program": "dft", "known_error": "In our tests on 54 crystals with direct gaps over 1.2 eV, it missed the refractive index measured below the gap by 3% on average, while Abbe numbers were about a quarter too high, and absorption near the edge was often only half the measured."}, "notes": ["The onsets share the error of HSE06's gap. In our tests on 19 crystals other than halides to which it gave over 6 eV, HSE06 missed the measured gap, mostly an edge of absorption, by 0.65 eV on average, and was usually too narrow.", "The remaining notes are on the crystal's structure and ground state.", "The gap in r²SCAN is typically 20 to 30% too narrow, by our tests."], "values": {"refractive_index_at_long_wavelengths": 1.72, "electronic_permittivity": 2.95, "refractive_index_at_589_nm": 1.73, "refractive_index_at_589_nm_by_polarisation": {"across c": 1.73, "along c": 1.74}, "birefringence_at_long_wavelengths": 0.012, "birefringence_at_589_nm": 0.013, "abbe_number": 62, "onset_of_direct_absorption_at_1_per_μm_eV": 6.64, "onset_above_band_gap_eV": 0.09, "onset_of_direct_absorption_at_10_per_μm_eV": 6.81, "direct_absorption_at_589_nm_per_μm": 0, "efficiency_of_an_ideal_solar_cell_0.5_μm_thick_by_direct_absorption_percent": 0.0}, "structure": {"cell": {"a": 12.252, "c": 9.268}, "sites": [["Sr", "18f", 0.0427, 0.4696, 0.3093], ["Y", "3a", 0, 0, 0], ["Sc", "3b", 0, 0, 0.5], ["B", "18f", 0.0574, 0.1968, 0.2385], ["O", "18f", 0.0023, 0.2627, 0.19], ["O", "18f", 0.0381, 0.8739, 0.147], ["O", "18f", 0.0498, 0.164, 0.3829]], "relaxed_in": "r²SCAN", "starting_structure": "a measured one from the Crystallography Open Database"}, "ground_state": {"method": "r²SCAN", "program": "dft", "energy_above_hull_meV_per_atom": 0, "magnetic_order": "none"}, "notes_on_the_results": {"notes": ["Every transition is moved up by 1.31 eV, which makes the least direct gap 6.61 eV, as in HSE06. The band gap in HSE06 is 6.55 eV, and without phonons nothing is absorbed between the two.", "The transition across r²SCAN's least direct gap, at Γ, is weak: its Kane energy 2|p|²/m is 0.04 eV, as a mean over polarisations (0.05 across c and 0.00 along c). That is summed over the 3 transitions within about 0.03 eV of the lowest. The first transition at that point whose mean Kane energy is 1 eV or more lies 1.11 eV higher.", "The polarisations' onsets lie close together: their spread, from where one reaches 1 per μm to where all do, is 0.02 eV.", "Up to 14 eV, the mean ε₂, smoothed, has peaks of 0.52 at 6.9 eV, 1.7 at 7.8 eV and 4.1 at 10.3 eV."]}, "run_times": {"this_property": ["HSE06 single point with band energies (32 atoms, 3×3×3 k-mesh, bands at 1 k-point): 53 s on 16 vCPUs (AMD EPYC).", "r²SCAN single point with independent-particle optics (32 atoms, 54 k-points, 130 empty bands): 17 min on 4 vCPUs (AMD EPYC).", "r²SCAN single point with independent-particle optics (32 atoms, 54 k-points, 1 k-point for the optics, 98 empty bands): 13 s on 16 vCPUs (AMD EPYC).", "Together these used 85 vCPU-minutes."]}}